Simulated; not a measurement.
{"formula": "Y6TeO12", "space_group": "R-3", "property": "Seebeck coefficient against doping and temperature", "of": {"carriers": "electrons"}, "method": {"name": "Boltzmann equation at a constant relaxation time, on r²SCAN's bands with spin–orbit coupling", "program": "The DFT code and BoltzTraP2 26.3.1"}, "notes": ["BoltzTraP2 interpolated the bands from 172 k-points that symmetry leaves distinct, and misses further points near the edges by about 2 meV.", "Each mass is that of one parabolic band with as many electrons and the same conductivity or Seebeck coefficient.", "The values without an axis are for grains of all orientations side by side.", "While one sign of carrier conducts, the coefficient depends on how the relaxation time changes with energy, and not on its length. The second set of values has scattering in proportion to the density of states, which in doped crystals missed measurements by more, nearly always falling short, and sometimes had the wrong sign.", "The highest power factor is sought among the dopings of 10¹⁷ to 10²¹ per cm³ that give the coefficient the carriers' own sign, and leave the Fermi level within 0.5 eV of the gap.", "Doping only moves the Fermi level in the static crystal's bands, which is crude at 10²¹ per cm³. Phonon drag and polarons are left out, and whether the crystal can be so doped or so heated isn't calculated.", "The remaining notes are on the crystal's structure and ground state.", "The gap in r²SCAN is typically 20 to 30% too narrow, by our tests."], "caution": "Some of these results are doubtful; see the notes after them.", "values": {"net_doping_per_cm3": [1e+18, 1e+19, 1e+20, 1e+21], "seebeck_coefficient_microvolt_per_K": {"300 K": [-476, -282, -114, -32], "600 K": [-573, -376, -190, -61], "900 K": [-631, -433, -242, -83]}, "seebeck_coefficient_with_scattering_by_density_of_states_microvolt_per_K": {"300 K": [-418, -226, -69, 6], "600 K": [-509, -312, -129, 0], "900 K": [-562, -365, -173, -17]}, "seebeck_coefficient_by_axis_microvolt_per_K": {"a": {"300 K": [-478, -284, -116, -31], "600 K": [-576, -378, -193, -59], "900 K": [-632, -435, -243, -81]}, "c": {"300 K": [-471, -276, -108, -33], "600 K": [-566, -369, -184, -65], "900 K": [-626, -429, -238, -88]}}, "conductivity_over_relaxation_time_1e18_per_ohm_m_s": {"300 K": [0.03, 0.3, 2.7, 17], "600 K": [0.026, 0.26, 2.4, 16], "900 K": [0.022, 0.22, 2.1, 14]}, "conductivity_over_relaxation_time_by_axis_1e18_per_ohm_m_s": {"a": {"300 K": [0.033, 0.33, 3.1, 20], "600 K": [0.029, 0.29, 2.8, 18], "900 K": [0.025, 0.25, 2.4, 16]}, "c": {"300 K": [0.023, 0.23, 2.0, 11], "600 K": [0.019, 0.19, 1.7, 11], "900 K": [0.016, 0.16, 1.5, 9.8]}}, "fermi_level_above_the_conduction_band_bottom_eV": {"300 K": [-0.08, -0.02, 0.08, 0.3], "600 K": [-0.22, -0.1, 0.04, 0.28], "900 K": [-0.38, -0.2, -0.01, 0.26]}, "conductivity_mass_in_electron_masses": {"300 K": [0.94, 0.95, 1.0, 1.6], "600 K": [1.1, 1.1, 1.2, 1.8], "900 K": [1.3, 1.3, 1.4, 2.0]}, "seebeck_mass_in_electron_masses": {"300 K": [0.88, 0.88, 0.91, 1.1], "600 K": [0.93, 0.93, 0.95, 1.0], "900 K": [0.97, 0.97, 0.98, 0.96]}, "highest_power_factor_over_relaxation_time_1e10_W_per_m_K2_s": {"300 K": 3.6, "600 K": 9.3, "900 K": 14}, "doping_at_that_power_factor_per_cm3": {"300 K": 7e+19, "600 K": 2e+20, "900 K": 3e+20}, "seebeck_coefficient_at_that_power_factor_microvolt_per_K": {"300 K": -138, "600 K": -146, "900 K": -161}, "gap_of_these_bands_eV": 3.69}, "structure": {"cell": {"a": 9.784, "c": 9.333}, "sites": [["Y", "18f", 0.0415, 0.2532, 0.6441], ["Te", "3a", 0, 0, 0], ["O", "18f", 0.0318, 0.2241, 0.4011], ["O", "18f", 0.0408, 0.185, 0.8888]], "relaxed_in": "r²SCAN", "starting_structure": "a calculated one from the Materials Project"}, "ground_state": {"method": "r²SCAN", "program": "dft", "energy_above_hull_meV_per_atom": 0, "magnetic_order": "none"}, "notes_on_the_results": {"notes": ["The bands have a gap of 3.69 eV, against a gap of 3.69 eV without spin–orbit coupling.", "Within 0.3 eV of their bottom, the conduction bands have minima at Γ (one valley)."], "on_the_method": {"known_error": "In our only tests with gaps over 1 eV in r²SCAN, on three oxides and TiCoSb, whose gaps reach 2.2 eV, it fell short of all 14 measured coefficients, typically by a third."}}, "run_times": {"this_property": ["r²SCAN+SOC single point with band energies, 2 runs (19 atoms, 54 k-points): 22 s (bands at 32 k-points) and 73 s (bands at 180 k-points) on 16 vCPUs (AMD EPYC).", "BoltzTraP2, band interpolation and Boltzmann transport (19 atoms, 13 bands, 172 irreducible k-points): 5 s on 4 vCPUs (AMD EPYC).", "BoltzTraP2, band interpolation and search for valleys (19 atoms, 13 bands, 172 irreducible k-points): 2 s on 4 vCPUs (AMD EPYC).", "Together these used 26 vCPU-minutes."]}}